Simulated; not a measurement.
{"formula": "Ni4Cu7Zn", "space_group": "P-1", "property": "Bader charges", "method": {"name": "r²SCAN, with Bader's analysis of the density", "program": "our DFT code", "known_error": "In our tests on over 100 crystals, our DFT code's and VASP's mean charges of an element differed by 0.01 e in the median, and by about 0.3 e at most, in perchlorates, where our DFT code's match a calculation with all the electrons."}, "notes": ["A Bader charge is not an oxidation state: in a salt it's usually smaller, and in an alloy it also counts how the atoms share the space.", "Our own script averages the atoms' charges, and gives any maximum of the density on a bond between two like atoms of a non-metal or metalloid to those atoms.", "Electrons between the atoms, as in an electride, count as an atom's unless the density has a maximum there."], "values": {"mean_charges_e": {"Ni": -0.07, "Cu": 0.0, "Zn": 0.29}, "mean_basin_volumes_Å3": {"Ni": 11.3, "Cu": 11.1, "Zn": 10.9}}, "structure": {"cell": {"a": 4.335, "b": 5.029, "c": 6.63, "alpha": 100.29, "beta": 109.27, "gamma": 90.16}, "sites": [["Ni", "2i", 0.163, 0.9138, 0.665], ["Ni", "2i", 0.335, 0.3325, 0.3329], ["Cu", "1a", 0, 0, 0], ["Cu", "2i", 0.1681, 0.4158, 0.6636], ["Cu", "2i", 0.3348, 0.8362, 0.3368], ["Cu", "2i", 0.4992, 0.2464, 0.0006], ["Zn", "1c", 0, 0.5, 0]], "relaxed_in": "r²SCAN", "starting_structure": "a calculated one from the Alexandria database"}, "ground_state": {"method": "r²SCAN", "program": "our DFT code", "energy_above_hull_meV_per_atom": 45, "magnetic_order": "none"}, "run_times": {"this_property": ["Our DFT code, r²SCAN single point with Bader charges (12 atoms, 700 k-points): 86 s on 16 vCPUs (Intel Xeon)."]}}